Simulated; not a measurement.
{"formula": "LiNbO3", "space_group": "R3c", "property": "a dopant's or impurity's charge states, levels and formation energy", "of": {"defect": "Ga on Li's site"}, "series": ["Guests on Li's site in LiNbO3 (R3c)", "Ga on Li's site in different crystals"], "results": {"r²SCAN": {"method": {"name": "r²SCAN supercell at one k-point, searched from several starting structures in PBEsol, corrected for its size, and set against HSE06's band edges, with the energies of the states that are stable or nearly so from a larger supercell of 190 atoms", "program": "VASP 6.6.1 for the supercells and the alignment of the band edges, and our DFT code for the host's permittivities, gap in HSE06 and competing phases, with our own scripts for the search, the relaxations and the size correction", "known_error": "As it's run here, against 16 measured levels of s and p elements on a site (12 in Si or Ge), this method was 0.09 eV off on average, or 7% of the gap (34% at worst), where guessing mid-gap is 31% off. That passed our mark. It gave no value for 2 more. The tests of the method as it's run here weren't blind: the calculation, and our rules for which values count, were refined after results on those cases had been seen, though nothing was fitted to them. Formation energies were checked only for 8 interstitial 3d metals in Si, and were 0.43 eV (16%) from measured ones on average, and mostly too low.", "formation_energies": "They are VASP's, all lowered by 0.03 eV, which is our DFT code's difference from it on single points at a charge of +2, each with its own elements. That is because VASP's PAW files here are lighter."}, "values": {"host_band_gap_in_HSE06_eV": 5.03, "stable_charges": [2, 1], "further_charges_may_be_stable": true, "transition_levels": [{"charges": "+2/+1", "above_valence_band_eV": null, "below_conduction_band_eV": null}], "formation_energy_with_fermi_level_at_valence_band_top_eV": {"+2": -7.51, "+1": null}, "formation_energy_with_fermi_level_in_mid_gap_eV": -2.48, "growth_for_these_energies": {"favours_the_defect": "most", "chemical_potentials_from_elements_at_0_K_eV": {"Ga": -0.01, "Li": -2.03}, "in_equilibrium_with": ["solid NbGa₃ from the Materials Project", "solid GaO from our own calculations", "solid LiNb₃O₈ from the Materials Project"]}, "unpaired_electrons": {"+2": 0, "+1": 1}}, "bader_charges": {"method": "Bader's partition of r²SCAN's density in our DFT code, on VASP's structures and spins, in units of e. They are usually much smaller than formal charges.", "by_the_cell's_charge": {"+2": {"guest": 2.02, "atom_that_it_replaces": 0.91, "nearest_neighbours": [{"element": "O", "count": 6, "mean_charge": -1.29, "in_the_perfect_crystal": -1.26}]}}}, "second_code": {"method": "Our DFT code repeated the stable states in r²SCAN as single points on VASP's structures and spins, with its own PAW files and its own energies of the elements. It then searched each for a lower electronic state, with the spin free and the atoms held. The structures, the band edges, any change in a larger supercell and any hydrogen-like estimate are taken from the first calculation, so those aren't checked. For a localised carrier only the closed shell at its structure was repeated, since its energy is taken from that.", "formation_energy_from_the_elements_in_mid_gap": {"VASP_eV": -0.43, "dft_eV": -0.46, "difference_as_percent": -7.9}, "search_by_charge": {"+2": "It found no state more than 0.05 eV lower."}}}, "HSE06": {"method": {"name": "HSE06 supercell at one k-point, with the atoms relaxed from where r²SCAN left them after a search in PBEsol, and corrected for its size, with r²SCAN's changes of energy in a larger supercell of 190 atoms", "program": "Our DFT code, after the semilocal runs in VASP 6.6.1, with our own scripts for the search, the relaxations and the size correction", "known_error": "As it's run here, against 18 measured levels of s and p elements on a site (13 in Si or Ge), this method was 0.08 eV off on average, or 9% of the gap (36% at worst), and mostly too high, where guessing mid-gap is 32% off. That passed our mark. The tests of the method as it's run here weren't blind: the calculation, and our rules for which values count, were refined after results on those cases had been seen, though nothing was fitted to them."}, "values": {"host_band_gap_eV": 5.13, "stable_charges": [2, 1, 0], "further_charges_may_be_stable": true, "transition_levels": [{"charges": "+2/+1", "above_valence_band_eV": 4.59, "below_conduction_band_eV": 0.54}, {"charges": "+1/0", "above_valence_band_eV": null, "below_conduction_band_eV": null}], "capture_of_a_carrier": {"charge_before": 1, "captures": "hole", "zero_phonon_line_eV": 4.59, "relaxation_energy_eV": 0.81, "mean_phonon_energy_meV": 87, "huang_rhys_factor": 9.4, "classical_barrier_to_nonradiative_capture_eV": 4.4, "emission_peak_if_radiative_eV": 3.78, "emission_width_at_300_K_eV": 0.65}}}, "DD-RSH-CAM": {"method": {"name": "DD-RSH-CAM supercell at one k-point, with the atoms relaxed from where r²SCAN left them after a search in PBEsol, and corrected for its size, with r²SCAN's changes of energy in a larger supercell of 190 atoms", "program": "Our DFT code, after the semilocal runs in VASP 6.6.1, with our own scripts for the search, the relaxations and the size correction", "known_error": "As it's run here, against 16 measured levels of s and p elements on a site (13 in Si or Ge), this method was 0.10 eV off on average, or 10% of the gap (42% at worst), and mostly too high, where guessing mid-gap is 31% off. That passed our mark. It gave no value for 2 more. The tests of the method as it's run here weren't blind: the calculation, and our rules for which values count, were refined after results on those cases had been seen, though nothing was fitted to them."}, "values": {"host_band_gap_eV": 6.19, "stable_charges": [2, 1, 0], "further_charges_may_be_stable": true, "transition_levels": [{"charges": "+2/+1", "above_valence_band_eV": 5.18, "below_conduction_band_eV": 1.01}, {"charges": "+1/0", "above_valence_band_eV": null, "below_conduction_band_eV": null}], "capture_of_a_carrier": {"charge_before": 1, "captures": "hole", "zero_phonon_line_eV": 5.18, "relaxation_energy_eV": 0.97, "mean_phonon_energy_meV": 94, "huang_rhys_factor": 10.3, "classical_barrier_to_nonradiative_capture_eV": 4.56, "emission_peak_if_radiative_eV": 4.21, "emission_width_at_300_K_eV": 0.73}}}}, "agreement": "The functionals r²SCAN, HSE06 and DD-RSH-CAM agree that this defect can turn positive (a donor level), but not on its charges: in r²SCAN it is stable at a charge of +2 and +1; in HSE06 and DD-RSH-CAM at +2, +1 and 0. A level counts here however deep it is, and needn't dope the crystal. In r²SCAN a state at a disputed charge isn't counted, so that difference may not be real. Further charges may be stable in each. The one level that can be compared is (+2/+1): HSE06 and DD-RSH-CAM put it 89% and 84% of the way up their gaps, and differ by 5% of the gap. Levels that aren't settled in r²SCAN, HSE06 and DD-RSH-CAM are left out of this comparison, and may differ more. These results aren't independent: the hybrids start from r²SCAN's structures and spins, or from each other's, and try no other charge, and r²SCAN takes HSE06's band edges.", "formation_energy_from_the_elements_in_mid_gap": {"about": "The guest comes from its element at 0 K, and any atom that it replaces returns to its own, so no compound limits their chemical potentials. The Fermi level is in the middle of HSE06's gap, and each method has its own lowest charge there. The elements have r²SCAN's structures and magnetic orders in each method, but for weak moments and moves worth under 0.05 eV, and any change that r²SCAN found in a larger supercell is added in each. Unless it's noted otherwise, the r²SCAN and rev-vdW-DF2 values are VASP's, shifted by our DFT code's difference from it on single points in r²SCAN. The HSE06 value comes from the same code and supercells as its levels, with no dispersion forces. The rev-vdW-DF2 value comes from single points in VASP on r²SCAN's structures and spins, at each charge within 0.5 eV of the lowest in r²SCAN. HSE06's and rev-vdW-DF2's formation energies haven't been checked against measurements.", "r²SCAN": {"program": "VASP, shifted towards our DFT code", "charge": 2, "energy_eV": -0.46}, "HSE06": {"program": "our DFT code", "charge": 2, "energy_eV": -0.46, "by_charge_with_fermi_level_at_valence_band_top_eV": {"+2": -5.59, "+1": -0.99}}, "rev-vdW-DF2": {"program": "VASP, shifted towards our DFT code", "charge": 2, "energy_eV": -0.12}, "agreement": {"on_the_sign": "they agree", "spread_eV": 0.34, "spread_as_percent_of_the_mean_size": 98}}, "explaining_quantities": {"about": "These are for the first supercell, and the charges that came out stable, except those whose energy is only an estimate. Each functional relaxes from the last one's structure, and stops once it's predicted to gain under 8 meV more (16 in r²SCAN, after its first step), so distances may be a few hundredths of an Å off its own minimum, or still the last one's. One k-point can split bonds that should be equal, by as much as 6% for a soft centre in a narrow gap, and so a splitting of that size doesn't show a real distortion. A guest's move off its site may be false too. Orbitals are Kohn–Sham ones at the supercell's one k-point, which misses the band edges, and count from that functional's own valence-band top with no correction for the cell's charge, so they aren't transition levels. The nearest atoms needn't all be bonded.", "host_band_edges_on_r²SCAN's_structure_with_the_mean_potentials_aligned": {"r²SCAN": {"valence_band_top_eV": 0.0, "conduction_band_bottom_eV": 3.94}, "HSE06": {"valence_band_top_eV": -0.71, "conduction_band_bottom_eV": 4.32}}, "host_static_permittivity_in_r²SCAN_principal_values": [24.3, 39.6, 39.6], "r²SCAN": {"moments_and_shares": "within VASP's atomic spheres", "nearest_atoms_of_the_replaced_atom_Å": {"O": [2.03, 2.03, 2.03, 2.23, 2.23, 2.23]}, "by_charge": {"+2": {"nearest_atoms_Å": {"O": [1.94, 1.94, 1.95, 2.06, 2.06, 2.06]}, "guest_off_its_site_Å": 0.07, "largest_move_of_a_host_atom_Å": 0.12, "the_cell's_moment_μB": 0, "highest_filled_orbital": {"eV": -0.09, "percent_on_the_guest": 0}, "lowest_empty_orbital": {"eV": 3.75, "percent_on_the_guest": 0}}, "+1": {"is_settled": false, "nearest_atoms_Å": {"O": [1.93, 1.94, 1.95, 2.05, 2.06, 2.09]}, "guest_off_its_site_Å": 0.08, "largest_move_of_a_host_atom_Å": 0.15, "percent_of_the_trapped_carrier_on_the_guest": 0}}}, "HSE06": {"moments_and_shares": "Hirshfeld's and Voronoi's, in our DFT code", "nearest_atoms_of_the_replaced_atom_Å": {"O": [2.06, 2.06, 2.06, 2.24, 2.25, 2.25]}, "by_charge": {"+2": {"nearest_atoms_Å": {"O": [1.95, 1.95, 1.95, 2.06, 2.07, 2.07]}, "guest_off_its_site_Å": 0.1, "largest_move_of_a_host_atom_Å": 0.17, "the_cell's_moment_μB": 0, "highest_filled_orbital": {"eV": -0.08, "percent_on_the_guest": 0}, "lowest_empty_orbital": {"eV": 5.05, "percent_on_the_guest": 0}}, "+1": {"nearest_atoms_Å": {"O": [1.95, 1.96, 1.97, 2.04, 2.04, 2.1]}, "guest_off_its_site_Å": 0.11, "largest_move_of_a_host_atom_Å": 0.17, "the_cell's_moment_μB": 1, "moment_on_the_guest_μB": 0.0, "highest_filled_orbital": {"eV": 3.84, "percent_on_the_guest": 0}, "lowest_empty_orbital": {"eV": 5.09, "percent_on_the_guest": 0}}}}, "DD-RSH-CAM": {"moments_and_shares": "Hirshfeld's and Voronoi's, in our DFT code", "nearest_atoms_of_the_replaced_atom_Å": {"O": [2.08, 2.08, 2.08, 2.25, 2.26, 2.26]}, "by_charge": {"+2": {"nearest_atoms_Å": {"O": [1.96, 1.96, 1.96, 2.05, 2.06, 2.06]}, "guest_off_its_site_Å": 0.11, "largest_move_of_a_host_atom_Å": 0.17, "the_cell's_moment_μB": 0, "highest_filled_orbital": {"eV": -0.08, "percent_on_the_guest": 0}, "lowest_empty_orbital": {"eV": 6.12, "percent_on_the_guest": 0}}, "+1": {"nearest_atoms_Å": {"O": [1.95, 1.96, 1.97, 2.02, 2.03, 2.08]}, "guest_off_its_site_Å": 0.13, "largest_move_of_a_host_atom_Å": 0.19, "the_cell's_moment_μB": 1, "moment_on_the_guest_μB": 0.0, "highest_filled_orbital": {"eV": 3.8, "percent_on_the_guest": 0}, "lowest_empty_orbital": {"eV": 6.21, "percent_on_the_guest": 1}}}}}, "structure": {"host": {"relaxed_in": "r²SCAN", "relaxed_by": "our DFT code", "cell": {"a": 5.138, "c": 13.884}, "sites": [["Li", "6a", 0, 0, 0], ["Nb", "6a", 0, 0, 0.2181], ["O", "18b", 0.0448, 0.3435, 0.2812]], "starting_structure": "a measured one from the Crystallography Open Database"}, "defect_in_r²SCAN": {"supercell_vectors_Å": [[-5.138, -8.899, 0.0], [-10.275, 0.0, 0.0], [-5.138, -2.966, -9.256]], "the_16_nearest_atoms_from_the_guest_by_charge_Å": {"+2": [["O", -0.9, 1.52, -0.81], ["O", 1.77, 0.03, -0.81], ["O", -0.86, -1.54, -0.81], ["O", 0.88, 1.23, 1.4], ["O", -1.51, 0.13, 1.4], ["O", 0.64, -1.38, 1.4], ["Nb", 0.0, 0.0, 2.99], ["Nb", -2.64, 1.56, 0.61], ["Nb", -0.02, -3.06, 0.61], ["Nb", 2.67, 1.51, 0.61], ["O", 1.68, 2.78, -0.81], ["O", -3.25, 0.07, -0.82], ["O", 1.56, -2.85, -0.82], ["Nb", -2.62, -1.46, -1.72], ["Nb", 2.58, -1.54, -1.72], ["Nb", 0.04, 3.0, -1.72]], "+1, not settled": [["O", 1.74, 0.03, -0.82], ["O", -0.89, -1.52, -0.81], ["O", -0.92, 1.51, -0.81], ["O", 0.61, -1.36, 1.4], ["O", 0.86, 1.25, 1.39], ["O", -1.55, 0.15, 1.4], ["Nb", 0.0, -0.01, 2.96], ["Nb", 2.68, 1.5, 0.58], ["Nb", -2.65, 1.57, 0.61], ["Nb", -0.04, -3.09, 0.55], ["O", 1.55, -2.81, -0.81], ["O", 1.65, 2.8, -0.81], ["O", -3.28, 0.07, -0.83], ["Nb", 0.02, 3.01, -1.72], ["Nb", -2.64, -1.46, -1.73], ["Nb", 2.59, -1.52, -1.76]]}}}, "notes": {"on all the methods": ["Charges from +2 to 0 were calculated, in a supercell of 80 atoms whose images lie 10.3 Å apart. There, at one mean-value k-point, away from Γ, VASP relaxed 28 defect structures with PBEsol, and then, with r²SCAN, the best at each charge that the defect held. A relaxation stops, often at its first step in the second functional, once it is predicted to gain under 4 meV more in the first or 8 meV in the second (16 after its first step), and that gain is counted. One that runs out of steps may have up to 50 meV left. The size correction (after Kumagai and Oba) uses a static permittivity of 24 to 40 by axis. Of the structures in PBEsol, 16 began from random distortions, at charges of +2 and +1. Where PBEsol left other forms near the best there, the lowest few were relaxed in r²SCAN too. That stage found no clearly lower state that is counted.", "Only the nearest neighbours are listed, so longer bonds may be left out.", "Every value leaves out spin–orbit coupling, which in r²SCAN narrows the host's gap by 0.04 eV (1%).", "The host was relaxed with its symmetry kept. On a coarser k-mesh that both codes took, VASP's gap with the supercell's PAW files differs from our DFT code's in HSE06 by −0.108 eV (−2.2%), and in DD-RSH-CAM by −0.125 eV (−2.1%). The conduction-band bottom is set by our DFT code's gap, so depths below it from VASP's cells would change by as much against VASP's own.", "DD-RSH-CAM's share of exact exchange comes from the electronic permittivity in r²SCAN, and wasn't made self-consistent. Fitted to the screening in the random-phase approximation on r²SCAN's bands, its inverse range is 1.40 Å⁻¹.", "The search can still miss a lower structure. In 91 settled defects of a random sample, twelve further random starting structures at each charge that they held lowered the least energy at some Fermi level by over 0.1 eV in 11, in r²SCAN's first supercell. The median of those falls was 0.4 eV (17% of the gap), and the largest 1.9 eV. Counting unstable charges too, 27 of 424 states fell by over 0.1 eV. This record's values include no such further random structures.", "To scale any error here, 0.1 eV is 2% of this crystal's gap in HSE06. The tests and other runs of ours that the methods' notes cite mostly used earlier builds of the programs."], "on r²SCAN": ["Aligned by the mean electrostatic potential, HSE06's valence-band top lies 0.71 eV below r²SCAN's, and its conduction-band bottom 0.38 eV above r²SCAN's, whose gap is 3.94 eV with the supercell's settings. Unless it is said below, a deep level stays put while those edges move, so its depth changes by that edge's shift.", "With r²SCAN, VASP also relaxed the states that are stable or nearly so in a larger supercell, of 190 atoms whose images lie 13.7 Å apart, and corrected them likewise. That changed their energies by −0.03 eV at +2, +0.10 eV at +1 and +0.12 eV at +1 with the electron trapped. The results include those changes, while the structures are the first cell's. Any other charge takes the change of the nearest one that was repeated without a trapped carrier. Counting from the valence-band top, the first cell alone gave (+2/+1) at 4.27 eV; (+1/0) not settled. Not all of that is settled. A still larger cell might move (+2/+1) by up to as much again, either way.", "It isn't known whether the defect can turn negative.", "At a charge of +2, it has 6 O at 1.94 to 2.06 Å, where Li had 6 O at 2.05 to 2.24 Å. At a charge of +1 the defect has the localised electron. 43% of its orbital is on one Nb, with 26% in all on two more Nb nearby. The first Nb's 6 bonds to O, of 1.93 to 2.10 Å, change by between −0.04 and +0.08 Å.", "The following capture's numbers are only for information, and aren't settled, since the energy of one of its two charges isn't. At a charge of +1 the defect can capture a hole from the valence-band top, which frees 4.42 eV. The atoms then move, by 1.3 amu^½ Å in mass-weighted distance, and give 0.66 eV to phonons, so the emission peaks at 3.76 eV. That relaxation includes its change of +0.12 eV from the first supercell to the larger one in r²SCAN, since that cell changed the two charges' energies unequally. Of the first supercell's 0.54 eV, 0.31 eV is the correction for the cell's size, mostly for the ions' polarisation beyond it. The motion and its forces are only those within the cell. By the forces that set off that motion, the phonons' mean energy is 77 meV, and so the Huang–Rhys factor is 8.6. That makes the band 0.53 eV wide at half its height in the cold, and 0.56 eV at 300 K. The two states' parabolas cross 5.3 eV up, which is the classical barrier to capture without light. Any error in HSE06's gap passes into these energies.", "At a charge of +1 the electron is loosely trapped. In our tests such ones came out up to 1.1 eV deeper than in HSE06, so that charge's energy and levels aren't settled. Whether a charge more negative than +1 is stable isn't known, since that turns on an energy that this method can't give.", "These numbers aren't settled, and are only for information. With the Fermi level at the valence-band top, the formation energy came out at −3.09 eV at a charge of +1 and 1.93 eV or less at 0. A bound isn't a run's energy, but that of the next charge with a weakly bound carrier added. A localised carrier's energy is from an orbital of the distorted cell without it, and moves with its band edge from r²SCAN to HSE06. Counted from the valence-band top, the runs put the level (+2/+1) at 4.42 eV.", "O₂ is taken as no richer than at 1000 K and 1 bar, and all else is at 0 K. With the Fermi level less than 3.76 eV above the valence-band top its energy is below zero, so it would form until it had pushed the Fermi level back.", "In such a compound of Nb, HSE06's gap may be too wide as well as too narrow, and the levels' depths err with it. The edges' error also passes into the formation energies of charged states, and of those with a shallow or localised carrier.", "The chemical potentials rest on energies at 0 K in r²SCAN, by our DFT code, of the elements, the host and any competing phases, each relaxed within its symmetry and searched for lower magnetic states in small cells. Those phases were picked from lists of known and predicted crystals by earlier calculations and learned potentials' estimates, so one may have been missed. Unmeasured cells that seem to be only the host with a little of the guest weren't counted.", "The potentials depend on a compound of which our lists have no measured structure. If it isn't really so stable, the defect would usually cost less."], "on HSE06": ["Our DFT code then relaxed the perfect cell and three of the defect's structures in HSE06, on the same lattice. The perfect cell's atoms moved by up to 0.06 Å, which gained 0.96 eV, and the defect's structures were given the same moves beforehand. The valence-band top and the gap of 5.13 eV are HSE06's by our DFT code for the crystal's own cell, whose atoms were relaxed likewise, but on a k-mesh and with its symmetry kept. That widened the gap by 0.10 eV.", "At each structure's end our DFT code searched for a lower electronic state, with the net spin free. The atoms were held in that search, so it can miss a state that is lower only once they have moved. For the states that count it found none more than 0.03 eV lower.", "With r²SCAN, VASP also relaxed the states that are stable or nearly so in a larger supercell, of 190 atoms whose images lie 13.7 Å apart, and corrected them likewise. That changed their energies by −0.03 eV at +2 and +0.12 eV at +1. HSE06 wasn't run in that cell, and its energies at those charges are given the same changes. A still larger cell might move a level by up to as much again, either way. Any other charge takes the change of the nearest one that was repeated without a trapped carrier. Where its own electron is spread and not trapped, that state takes the change of the one without it.", "As the Fermi level rises through the gap, the defect's charge goes from +2 to +1, then 0. (+2/+1) lies 4.59 eV above the valence-band top and 0.54 eV below the conduction-band bottom. (+1/0) isn't settled: at a charge of 0, a further electron may well be held like the one before it, but this method can't show by how much. It isn't known whether the defect can turn negative.", "Counting from the valence-band top, the study from r²SCAN's energies, in HSE06's gap of 5.03 eV on r²SCAN's structure, has (+2/+1) at 4.42 eV; (+1/0) not settled. That study's energy at a charge of +1 isn't plain r²SCAN's, whose self-interaction tends to spread a carrier. The trapped electron's energy is taken from its orbital, as calculated in the same structure without that carrier. Not all of that study's levels are settled.", "At a charge of +2, it has 6 O at 1.95 to 2.07 Å, where Li had 6 O at 2.09 to 2.26 Å. At a charge of +1, with one unpaired electron and 60% of the atoms' spin on one Nb, it has 6 O at 1.95 to 2.10 Å, where Li had 6 O at 2.09 to 2.26 Å.", "The defect's own relaxation in HSE06 gained 0.05 eV at +2 and 0.14 eV at +1. With self-interaction taken out, the study in r²SCAN traps an electron 0.61 eV from the conduction-band bottom, at a charge of +1. Methods can differ by half an eV or more on such a carrier, even on one structure.", "At a charge of +1 the defect can capture a hole from the valence-band top, which frees 4.59 eV. The atoms then move, by 1.7 amu^½ Å in mass-weighted distance, and give 0.81 eV to phonons, so the emission peaks at 3.78 eV. That relaxation includes its change of +0.12 eV from the first supercell to the larger one in r²SCAN, since that cell changed the two charges' energies unequally. Of the first supercell's 0.69 eV, 0.20 eV is the correction for the cell's size, mostly for the ions' polarisation beyond it. The motion and its forces are only those within the cell. By the forces that set off that motion, the phonons' mean energy is 87 meV, and so the Huang–Rhys factor is 9.4. That makes the band 0.62 eV wide at half its height in the cold, and 0.65 eV at 300 K. The two states' parabolas cross 4.4 eV up, which is the classical barrier to capture without light. Any error in HSE06's gap passes into these energies. Stiff modes rule the phonons' mean energy, so the Huang–Rhys factor is a lower bound. This hybrid's light, as it's calculated here, wasn't checked against measurement.", "In such a compound of Nb, HSE06's gap may be too wide as well as too narrow, and the levels' depths err with it."], "on DD-RSH-CAM": ["Our DFT code then relaxed the perfect cell and three of the defect's structures in DD-RSH-CAM, on the same lattice. The perfect cell's atoms moved by up to 0.08 Å, which gained 1.75 eV, and the defect's structures were given the same moves beforehand. The valence-band top and the gap of 6.19 eV are DD-RSH-CAM's by our DFT code for the crystal's own cell, whose atoms were relaxed likewise, but on a k-mesh and with its symmetry kept. That widened the gap by 0.16 eV. DD-RSH-CAM's share of exact exchange falls from 100% at short range to 20% at long range, which is the inverse of the crystal's electronic permittivity, and is half way between at 0.3 Å. Where a band edge is made of d levels whose shell isn't full, DD-RSH-CAM's gap can be far too wide: by 1 to 3 eV in the monoxides from MnO to NiO (Liu et al., 2020, J. Phys.: Condens. Matter 32, 015502). In our tests it is 0.7 eV too wide in TiO₂, whose shell is empty, and in LiCoO₂, whose cobalt has no moment, it is 6.5 eV where HSE06 gives 4.2.", "At each structure's end our DFT code searched for a lower electronic state, with the net spin free. The atoms were held in that search, so it can miss a state that is lower only once they have moved. For the states that count it found none more than 0.03 eV lower.", "With r²SCAN, VASP also relaxed the states that are stable or nearly so in a larger supercell, of 190 atoms whose images lie 13.7 Å apart, and corrected them likewise. That changed their energies by −0.03 eV at +2 and +0.12 eV at +1. DD-RSH-CAM wasn't run in that cell, and its energies at those charges are given the same changes. A still larger cell might move a level by up to as much again, either way. Any other charge takes the change of the nearest one that was repeated without a trapped carrier. Where its own electron is spread and not trapped, that state takes the change of the one without it.", "As the Fermi level rises through the gap, the defect's charge goes from +2 to +1, then 0. (+2/+1) lies 5.18 eV above the valence-band top and 1.01 eV below the conduction-band bottom. (+1/0) isn't settled: at a charge of 0, a further electron may well be held like the one before it, but this method can't show by how much. It isn't known whether the defect can turn negative.", "Counting from the valence-band top, the study from r²SCAN's energies, in HSE06's gap of 5.0 eV, has (+2/+1) at 4.42 eV; (+1/0) not settled. That puts (+2/+1) 0.61 eV below HSE06's conduction-band bottom. That study's energy at a charge of +1 isn't plain r²SCAN's, whose self-interaction tends to spread a carrier. The trapped electron's energy is taken from its orbital, as calculated in the same structure without that carrier. Not all of that study's levels are settled.", "At a charge of +2, it has 6 O at 1.96 to 2.06 Å, where Li had 6 O at 2.10 to 2.27 Å. At a charge of +1, with one unpaired electron and 70% of the atoms' spin on one Nb, it has 6 O at 1.95 to 2.08 Å, where Li had 6 O at 2.10 to 2.27 Å.", "The defect's own relaxation in DD-RSH-CAM gained 0.11 eV at +2 and 0.26 eV at +1. With self-interaction taken out, the study in r²SCAN traps an electron 0.61 eV from the conduction-band bottom, at a charge of +1. Methods can differ by half an eV or more on such a carrier, even on one structure.", "At a charge of +1 the defect can capture a hole from the valence-band top, which frees 5.18 eV. The atoms then move, by 1.6 amu^½ Å in mass-weighted distance, and give 0.97 eV to phonons, so the emission peaks at 4.21 eV. That relaxation includes its change of +0.12 eV from the first supercell to the larger one in r²SCAN, since that cell changed the two charges' energies unequally. Of the first supercell's 0.85 eV, 0.16 eV is the correction for the cell's size, mostly for the ions' polarisation beyond it. The motion and its forces are only those within the cell. By the forces that set off that motion, the phonons' mean energy is 94 meV, and so the Huang–Rhys factor is 10. That makes the band 0.71 eV wide at half its height in the cold, and 0.73 eV at 300 K. The two states' parabolas cross 4.6 eV up, which is the classical barrier to capture without light. Any error in DD-RSH-CAM's gap passes into these energies. Stiff modes rule the phonons' mean energy, so the Huang–Rhys factor is a lower bound. This hybrid's light, as it's calculated here, wasn't checked against measurement."]}, "run_times": ["HSE06 single point, with a search for lower states, in our DFT code, 2 runs (80 atoms): 359 to 651 s each on 8 vCPUs (AMD EPYC, Intel Xeon).", "HSE06 relaxation, with a search for lower states, in our DFT code, 4 runs (80 atoms): 281 to 3,103 s each on 8 vCPUs (AMD EPYC, Intel Xeon).", "HSE06 band edges of the host in our DFT code (10 atoms): 14 s on 16 vCPUs (AMD EPYC).", "HSE06 relaxation of the host's own cell in our DFT code (10 atoms): 31 s on 8 vCPUs (AMD EPYC).", "HSE06 band edges of the host in our DFT code (10 atoms): 104 s on 8 vCPUs (Intel Xeon).", "DD-RSH-CAM single point, with a search for lower states, in our DFT code, 2 runs (80 atoms): 353 to 384 s each on 8 vCPUs (AMD EPYC, Intel Xeon).", "DD-RSH-CAM relaxation, with a search for lower states, in our DFT code, 4 runs (80 atoms): 386 to 4,762 s each on 8 vCPUs (AMD EPYC, Intel Xeon).", "DD-RSH-CAM band edges of the host in our DFT code (10 atoms): 30 s on 16 vCPUs (AMD EPYC).", "DD-RSH-CAM relaxation of the host's own cell in our DFT code (10 atoms): 57 s on 8 vCPUs (AMD EPYC).", "DD-RSH-CAM band edges of the host in our DFT code (10 atoms): 84 s on 8 vCPUs (Intel Xeon).", "HSE06 single point of a reference in our DFT code, 2 runs (1 to 4 atoms): 10 to 37 s each on 8 vCPUs (AMD EPYC).", "r²SCAN single point, with a search for lower states, in our DFT code, 3 runs (80 atoms): 29 to 68 s each on 8 vCPUs (AMD EPYC, Intel Xeon).", "r²SCAN single point of a reference in our DFT code, 2 runs (1 to 4 atoms): 3 to 4 s each on 8 vCPUs (AMD EPYC)."]}